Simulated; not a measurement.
{"material": "Ag₃Sn on 4H-SiC(0001)", "family": "contacts to silicon carbide", "design": {"semiconductor": "4H-SiC", "face": "(0001)", "contact": "Ag3Sn"}, "name": "Ag₃Sn on 4H-SiC(0001)", "semiconductor": "4H-SiC", "semiconductor_face": "(0001)", "contact": "Ag3Sn", "contact_structure": "relaxed from COD 9011118", "contact_space_group": "Pmmn", "spin": "none, so any magnetic order is left out", "terminating_element": null, "segregated_element": null, "method": "Periodic cells of alternating semiconductor and contact, each with two interfaces and its own orientation of the contact, which takes the strain. The learned potential PET-MAD chose each cell's endings and arrangement. Our DFT code then relaxed all but the semiconductor's middle in r²SCAN (PAW, 480 eV). A barrier joins r²SCAN's Fermi level to the bulk's HSE06 band edges through the electrostatic potential in that middle, with spin–orbit coupling in the valence edge. It is the named face's, and the interface energy is the mean of that face's and the opposite one's. The interface energy is against the bulk semiconductor and the strained contact, whose strain energy is the learned potential's, at the chemical potentials given, which are in the middle of any range that is left free, and against the pure element for any added atoms. That with no reservoir has each cell at the potentials that favour it least, of those that the two crystals allow. A relaxation has settled once its forces are under 0.12 eV/Å and the next step promises under 0.03 eV, or once they are under 0.35 eV/Å and two steps have gained under 0.03 eV.", "check_against_measurements": {"summary": "This method failed its comparison with measurements on such contacts. Against 8 published barriers of cleanly laid or reacted contacts on bare 6H-SiC, it was 0.39 eV off (root mean square), and 0.18 eV too high on average. Seven more, on oxygen-covered 3C-SiC, were 0.71 eV too low. Over all 15, the difference between two contacts was 0.51 eV off, which is worse than the 0.41 eV of predicting none, and had the right sign in only 12 of 23 pairs that differ by 0.2 eV or more. Most compounds, and interface energies, are unchecked. The calculated gaps are 0.11 to 0.14 eV under the measured ones in Hara's thesis (Kyoto University). So these values are this method's, and aren't known to be a real contact's.", "properties": {}}, "notes": ["on this polar face the barrier is rough, as the potential's slope in the semiconductor's middle is followed in a straight line to the face", "every interface is clean and at 0 K; the search lets the outer 3 to 4 Å of each crystal mix, which for a reactive metal can take up most or all of the contact, as that may be only 11 Å thick", "the search is short and can miss the lowest arrangement, and the barriers have no image lowering or band bending", "the k-mesh is shifted to leave out the zone's centre, so states at a band's very edge aren't sampled; a negative barrier means that the Fermi level lies in the band, and its size is rough", "VASP supplied the band edges' small steps from the k-mesh to the true extrema, and the spin–orbit shift", "the search could add or remove outer atoms, so the element that meets the contact needn't be the one that usually ends this face"], "electron_barrier_eV": 1.35, "hole_barrier_eV": 1.79, "hse06_band_gap_eV": 3.14, "interface_energy_J_per_m2": 1.86, "interface_energy_with_no_reservoir_J_per_m2": 1.87, "values_are": "means over the cells", "cells_without_a_result": 0, "barrier_standard_error_eV": 0.19, "barrier_standard_error_is": "from the 0.27 eV by which such a contact's cells usually scatter", "chemical_potentials_against_the_elements_eV": {"Si": -0.36, "C": -0.36, "Ag": -0.01, "Sn": -0.03}, "cells": [{"contact_face": "(100)", "contact_strains_percent": [2.2, 2.1], "area_angstrom2": 32.8, "formula": "C36Ag19Si36Sn9", "electron_barrier_eV": 1.38, "hole_barrier_eV": 1.75, "interface_energy_J_per_m2": 1.67, "rough_electron_barrier_at_the_opposite_face_eV": 2.54, "k_mesh": [6, 4, 1], "largest_force_eV_per_angstrom": 0.079, "relaxation_settled": true, "thickest_mixed_layer_angstrom": 0.0, "contact_atoms": 28, "contact_atoms_over_3.6_angstrom_from_the_semiconductors": 20, "structure_from_the_learned_potential": {"lattice_angstrom": [[0.0, 5.327, 0.0], [-6.152, 0.0, 0.0], [1.718, -0.894, 39.748]], "species": ["Sn", "Ag", "Ag", "Ag", "Ag", "Ag", "Sn", "Sn", "C", "C", "C", "C", "Si", "Si", "Si", "Si", "C", "C", "C", "C", "Si", "Si", "Si", "Si", "C", "C", "C", "C", "Si", "Si", "Si", "Si", "C", "C", "C", "C", "Si", "Si", "Si", "Si", "C", "C", "C", "C", "Si", "Si", "Si", "Si", "C", "C", "C", "C", "Si", "Si", "Si", "Si", "C", "C", "C", "C", "Si", "Si", "Si", "Si", "C", "C", "C", "C", "Si", "Si", "Si", "Si", "C", "C", "C", "C", "Si", "Si", "Si", "Si", "Sn", "Sn", "Ag", "Ag", "Ag", "Ag", "Ag", "Sn", "Ag", "Ag", "Ag", "Sn", "Ag", "Ag", "Ag", "Sn", "Ag", "Ag", "Ag", "Sn"], "cartesian_positions_angstrom": [[-3.229, 1.689, -15.027], [-0.083, 1.85, -14.957], [-1.612, 4.468, -14.948], [-4.641, 4.34, -14.944], [-3.103, 5.309, -12.621], [-4.573, 2.647, -12.613], [-6.058, 0.01, -12.561], [-1.581, 2.692, -12.532], [-3.076, 5.324, -10.374], [-4.62, 2.66, -10.373], [-1.544, 2.664, -10.328], [-6.151, 5.327, -10.343], [-3.104, 1.757, -9.806], [-4.592, 4.422, -9.808], [-1.56, 4.456, -9.786], [-6.134, 1.788, -9.785], [-4.616, 4.438, -7.876], [-3.078, 1.774, -7.875], [-6.154, 1.773, -7.871], [-1.537, 4.438, -7.872], [-4.613, 0.884, -7.258], [-3.079, 3.548, -7.259], [-1.542, 0.888, -7.255], [-6.149, 3.551, -7.257], [-6.151, 3.551, -5.347], [-1.538, 0.886, -5.346], [-3.076, 3.551, -5.348], [-4.614, 0.888, -5.347], [-4.613, 4.439, -4.734], [-6.152, 1.775, -4.734], [-1.538, 4.438, -4.734], [-3.076, 1.775, -4.734], [-4.614, 4.44, -2.836], [-6.152, 1.776, -2.836], [-1.538, 4.44, -2.836], [-3.076, 1.776, -2.836], [-3.076, 5.327, -2.205], [-4.614, 2.664, -2.205], [0.0, 0.0, -2.205], [-1.538, 2.664, -2.205], [-3.076, 5.327, -0.312], [-4.614, 2.664, -0.312], [0.0, 0.0, -0.312], [-1.538, 2.664, -0.312], [-4.614, 4.44, 0.312], [-6.152, 1.776, 0.312], [-1.538, 4.44, 0.312], [-3.076, 1.776, 0.312], [-4.614, 4.44, 2.199], [-6.152, 1.776, 2.199], [-1.538, 4.44, 2.199], [-3.076, 1.776, 2.199], [-6.152, 3.552, 2.83], [-1.538, 0.888, 2.83], [-3.076, 3.552, 2.83], [-4.614, 0.888, 2.83], [-6.151, 3.553, 4.729], [-1.537, 0.889, 4.728], [-3.075, 3.552, 4.73], [-4.613, 0.889, 4.73], [-4.614, 4.44, 5.349], [-6.151, 1.776, 5.348], [-1.537, 4.441, 5.348], [-3.075, 1.776, 5.349], [-6.152, 1.777, 7.241], [-1.536, 4.441, 7.242], [-4.614, 4.444, 7.246], [-3.074, 1.778, 7.247], [-4.618, 2.664, 7.863], [-3.07, 5.326, 7.866], [-0.005, 5.333, 7.875], [-1.531, 2.669, 7.874], [-4.622, 2.663, 9.77], [-0.009, 0.008, 9.775], [-3.069, 5.323, 9.777], [-1.529, 2.672, 9.774], [-3.072, 1.782, 10.338], [-4.619, 4.446, 10.356], [-6.154, 1.777, 10.462], [-1.533, 4.44, 10.465], [-4.743, 4.441, 13.005], [-2.991, 1.816, 12.972], [-0.028, 1.772, 12.991], [-1.525, 4.437, 13.001], [-4.513, 0.932, 15.328], [-3.024, 3.559, 15.345], [-6.12, 3.461, 15.371], [-1.377, 0.81, 15.463], [-2.983, 1.764, 17.681], [-6.015, 1.776, 17.763], [-1.452, 4.317, 17.775], [-4.55, 4.417, 17.699], [-3.019, 3.486, 20.047], [-6.036, 3.487, 20.107], [-4.529, 0.873, 20.084], [-1.45, 0.88, 20.073], [-3.017, 1.77, 22.387], [-6.078, 1.766, 22.471], [-1.457, 4.328, 22.373], [-4.495, 4.404, 22.47]]}, "structure_relaxed_in_r2scan": {"lattice_angstrom": [[0.0, 5.327, 0.0], [-6.152, 0.0, 0.0], [1.741, -0.893, 39.612]], "species": ["Sn", "Ag", "Ag", "Ag", "Ag", "Ag", "Sn", "Sn", "C", "C", "C", "C", "Si", "Si", "Si", "Si", "C", "C", "C", "C", "Si", "Si", "Si", "Si", "C", "C", "C", "C", "Si", "Si", "Si", "Si", "C", "C", "C", "C", "Si", "Si", "Si", "Si", "C", "C", "C", "C", "Si", "Si", "Si", "Si", "C", "C", "C", "C", "Si", "Si", "Si", "Si", "C", "C", "C", "C", "Si", "Si", "Si", "Si", "C", "C", "C", "C", "Si", "Si", "Si", "Si", "C", "C", "C", "C", "Si", "Si", "Si", "Si", "Sn", "Sn", "Ag", "Ag", "Ag", "Ag", "Ag", "Sn", "Ag", "Ag", "Ag", "Sn", "Ag", "Ag", "Ag", "Sn", "Ag", "Ag", "Ag", "Sn"], "cartesian_positions_angstrom": [[-3.235, 1.662, -14.922], [-0.084, 1.848, -14.908], [-1.608, 4.445, -14.905], [-4.652, 4.36, -14.907], [-3.062, 5.315, -12.587], [-4.59, 2.666, -12.581], [-6.02, 0.042, -12.551], [-1.57, 2.695, -12.527], [-3.073, 5.328, -10.366], [-4.62, 2.664, -10.361], [-1.544, 2.664, -10.335], [-6.149, 5.329, -10.352], [-3.1, 1.762, -9.797], [-4.594, 4.429, -9.795], [-1.554, 4.455, -9.784], [-6.137, 1.784, -9.776], [-4.615, 4.439, -7.881], [-3.078, 1.776, -7.881], [-6.156, 1.774, -7.877], [-1.536, 4.438, -7.88], [-4.614, 0.885, -7.253], [-3.078, 3.549, -7.255], [-1.543, 0.887, -7.253], [-6.15, 3.55, -7.252], [-6.152, 3.548, -5.351], [-1.539, 0.884, -5.352], [-3.076, 3.548, -5.353], [-4.615, 0.885, -5.352], [-4.614, 4.438, -4.731], [-6.153, 1.774, -4.73], [-1.539, 4.437, -4.73], [-3.077, 1.774, -4.731], [-4.614, 4.44, -2.836], [-6.152, 1.776, -2.836], [-1.538, 4.44, -2.836], [-3.076, 1.776, -2.836], [-3.076, 5.327, -2.205], [-4.614, 2.664, -2.205], [0.0, 0.0, -2.205], [-1.538, 2.664, -2.205], [-3.076, 5.327, -0.312], [-4.614, 2.664, -0.312], [0.0, 0.0, -0.312], [-1.538, 2.664, -0.312], [-4.614, 4.44, 0.312], [-6.152, 1.776, 0.312], [-1.538, 4.44, 0.312], [-3.076, 1.776, 0.312], [-4.614, 4.44, 2.199], [-6.152, 1.776, 2.199], [-1.538, 4.44, 2.199], [-3.076, 1.776, 2.199], [-6.152, 3.552, 2.83], [-1.538, 0.888, 2.83], [-3.076, 3.552, 2.83], [-4.614, 0.888, 2.83], [-6.151, 3.55, 4.732], [-1.538, 0.887, 4.732], [-3.076, 3.551, 4.733], [-4.613, 0.887, 4.733], [-4.614, 4.44, 5.353], [-6.151, 1.776, 5.352], [-1.537, 4.44, 5.352], [-3.075, 1.776, 5.353], [-6.152, 1.777, 7.251], [-1.536, 4.441, 7.249], [-4.616, 4.441, 7.253], [-3.074, 1.778, 7.254], [-4.617, 2.665, 7.874], [-3.072, 5.326, 7.872], [-0.004, 5.333, 7.886], [-1.532, 2.67, 7.881], [-4.618, 2.667, 9.79], [-0.007, 0.006, 9.794], [-3.071, 5.327, 9.787], [-1.528, 2.67, 9.791], [-3.07, 1.781, 10.34], [-4.617, 4.448, 10.371], [-6.151, 1.775, 10.472], [-1.537, 4.44, 10.468], [-4.747, 4.483, 13.016], [-2.994, 1.777, 12.977], [-0.014, 1.784, 12.981], [-1.548, 4.422, 12.988], [-4.531, 0.928, 15.337], [-3.032, 3.534, 15.338], [-6.107, 3.472, 15.359], [-1.403, 0.79, 15.407], [-2.973, 1.76, 17.667], [-6.028, 1.764, 17.706], [-1.427, 4.33, 17.76], [-4.528, 4.402, 17.687], [-3.034, 3.491, 20.022], [-6.022, 3.485, 20.074], [-4.529, 0.863, 20.058], [-1.439, 0.929, 20.039], [-2.999, 1.766, 22.372], [-6.097, 1.761, 22.446], [-1.471, 4.351, 22.308], [-4.509, 4.389, 22.414]]}}, {"contact_face": "(010)", "contact_strains_percent": [2.2, -3.8], "area_angstrom2": 49.2, "formula": "C54Ag28Si54Sn10", "electron_barrier_eV": 1.31, "hole_barrier_eV": 1.83, "interface_energy_J_per_m2": 2.06, "rough_electron_barrier_at_the_opposite_face_eV": 2.78, "k_mesh": [6, 4, 1], "largest_force_eV_per_angstrom": 0.093, "relaxation_settled": true, "thickest_mixed_layer_angstrom": 0.0, "contact_atoms": 38, "contact_atoms_over_3.6_angstrom_from_the_semiconductors": 26, "structure_from_the_learned_potential": {"lattice_angstrom": [[0.0, 5.327, 0.0], [-9.227, 0.0, 0.0], [-2.343, 0.473, 38.273]], "species": ["Sn", "Ag", "Ag", "Sn", "Ag", "Ag", "Ag", "Ag", "Ag", "Ag", "Sn", "Sn", "C", "C", "C", "C", "C", "C", "Si", "Si", "Si", "Si", "Si", "Si", "C", "C", "C", "C", "C", "C", "Si", "Si", "Si", "Si", "Si", "Si", "C", "C", "C", "C", "C", "C", "Si", "Si", "Si", "Si", "Si", "Si", "C", "C", "C", "C", "C", "C", "Si", "Si", "Si", "Si", "Si", "Si", "C", "C", "C", "C", "C", "C", "Si", "Si", "Si", "Si", "Si", "Si", "C", "C", "C", "C", "C", "C", "Si", "Si", "Si", "Si", "Si", "Si", "C", "C", "C", "C", "C", "C", "Si", "Si", "Si", "Si", "Si", "Si", "C", "C", "C", "C", "C", "C", "Si", "Si", "Si", "Si", "Si", "Si", "C", "C", "C", "C", "C", "C", "Si", "Si", "Si", "Si", "Si", "Si", "Sn", "Sn", "Ag", "Ag", "Ag", "Ag", "Ag", "Ag", "Ag", "Ag", "Ag", "Ag", "Sn", "Sn", "Ag", "Ag", "Ag", "Ag", "Sn", "Sn", "Ag", "Ag", "Ag", "Ag", "Ag", "Ag"], "cartesian_positions_angstrom": [[-9.222, 4.087, -15.665], [-3.09, 3.529, -14.967], [-6.124, 3.527, -14.975], [-4.611, 0.672, -14.913], [-7.706, 1.034, -14.712], [-1.539, 1.026, -14.719], [-4.621, 2.603, -12.613], [-9.234, 5.317, -12.577], [-6.118, 5.292, -12.566], [-3.121, 5.295, -12.564], [-7.694, 2.796, -12.53], [-1.544, 2.789, -12.528], [-4.616, 2.657, -10.378], [-6.158, 5.322, -10.354], [-9.231, 5.325, -10.351], [-3.075, 5.321, -10.354], [-7.692, 2.67, -10.336], [-1.542, 2.666, -10.335], [-4.616, 4.428, -9.834], [-3.1, 1.762, -9.815], [-6.133, 1.764, -9.816], [-9.229, 1.756, -9.791], [-7.69, 4.465, -9.787], [-1.543, 4.462, -9.789], [-3.077, 1.775, -7.876], [-6.15, 1.776, -7.875], [-4.612, 4.437, -7.877], [-9.229, 1.778, -7.868], [-7.69, 4.437, -7.862], [-1.541, 4.438, -7.864], [-4.614, 0.882, -7.265], [-6.143, 3.551, -7.264], [-3.083, 3.549, -7.261], [-1.544, 0.889, -7.257], [-7.683, 0.889, -7.261], [-9.229, 3.555, -7.256], [-9.226, 3.552, -5.347], [-1.535, 0.889, -5.346], [-6.152, 3.551, -5.349], [-7.688, 0.89, -5.349], [-3.075, 3.548, -5.345], [-4.615, 0.887, -5.346], [-7.688, 4.44, -4.738], [-9.226, 1.778, -4.736], [-4.613, 4.438, -4.74], [-6.151, 1.778, -4.738], [-1.538, 4.438, -4.738], [-3.076, 1.774, -4.738], [-7.69, 4.44, -2.836], [-9.227, 1.776, -2.836], [-4.614, 4.44, -2.836], [-6.152, 1.776, -2.836], [-1.538, 4.44, -2.836], [-3.076, 1.776, -2.836], [-6.152, 5.327, -2.205], [-7.69, 2.664, -2.205], [-3.076, 5.327, -2.205], [-4.614, 2.664, -2.205], [0.0, 0.0, -2.205], [-1.538, 2.664, -2.205], [-6.152, 5.327, -0.312], [-7.69, 2.664, -0.312], [-3.076, 5.327, -0.312], [-4.614, 2.664, -0.312], [0.0, 0.0, -0.312], [-1.538, 2.664, -0.312], [-7.69, 4.44, 0.312], [-9.227, 1.776, 0.312], [-4.614, 4.44, 0.312], [-6.152, 1.776, 0.312], [-1.538, 4.44, 0.312], [-3.076, 1.776, 0.312], [-7.69, 4.44, 2.199], [-9.227, 1.776, 2.199], [-4.614, 4.44, 2.199], [-6.152, 1.776, 2.199], [-1.538, 4.44, 2.199], [-3.076, 1.776, 2.199], [-9.227, 3.552, 2.83], [-1.538, 0.888, 2.83], [-6.152, 3.552, 2.83], [-7.69, 0.888, 2.83], [-3.076, 3.552, 2.83], [-4.614, 0.888, 2.83], [-9.229, 3.557, 4.729], [-1.536, 0.891, 4.729], [-6.154, 3.556, 4.728], [-7.692, 0.892, 4.728], [-3.074, 3.551, 4.728], [-4.614, 0.89, 4.726], [-7.692, 4.444, 5.346], [-9.228, 1.78, 5.351], [-4.613, 4.441, 5.342], [-6.154, 1.779, 5.344], [-1.539, 4.443, 5.35], [-3.075, 1.776, 5.348], [-7.692, 4.443, 7.241], [-4.615, 4.443, 7.23], [-3.072, 1.776, 7.239], [-1.535, 4.443, 7.245], [-6.154, 1.78, 7.242], [-9.228, 1.776, 7.253], [-7.693, 2.674, 7.867], [-4.607, 2.671, 7.85], [-1.541, 2.671, 7.873], [-6.152, 5.323, 7.862], [-3.077, 5.326, 7.866], [-9.227, 5.326, 7.885], [-7.689, 2.678, 9.778], [-4.608, 2.67, 9.742], [-1.547, 2.678, 9.778], [-3.084, 5.327, 9.763], [-6.15, 5.313, 9.76], [-9.228, 5.329, 9.803], [-6.141, 1.772, 10.312], [-9.232, 1.79, 10.376], [-3.082, 1.772, 10.404], [-4.611, 4.43, 10.428], [-1.556, 4.455, 10.453], [-7.679, 4.451, 10.464], [-5.997, 1.565, 12.884], [-0.133, 2.118, 12.991], [-3.11, 1.699, 12.878], [-4.579, 4.249, 13.014], [-1.643, 4.547, 13.024], [-7.67, 4.484, 13.022], [-7.142, 2.566, 15.172], [-0.003, 0.458, 15.166], [-4.583, 0.849, 15.181], [-2.12, 2.555, 15.268], [0.008, 3.42, 16.889], [-4.631, 3.384, 16.477], [-6.892, -0.2, 16.512], [-2.361, -0.179, 16.49], [-0.048, 0.776, 18.122], [-4.604, 0.687, 18.125], [-6.878, 2.367, 18.125], [-2.369, 2.424, 18.16], [-0.072, 3.283, 19.833], [-4.597, 3.293, 19.727], [-6.966, -0.275, 19.462], [-2.318, -0.275, 19.595], [-6.919, 2.657, 21.114], [-2.357, 2.109, 21.15], [0.151, 0.589, 21.112], [-4.825, 0.561, 21.098]]}, "structure_relaxed_in_r2scan": {"lattice_angstrom": [[0.0, 5.327, 0.0], [-9.227, 0.0, 0.0], [-2.314, 0.441, 38.211]], "species": ["Sn", "Ag", "Ag", "Sn", "Ag", "Ag", "Ag", "Ag", "Ag", "Ag", "Sn", "Sn", "C", "C", "C", "C", "C", "C", "Si", "Si", "Si", "Si", "Si", "Si", "C", "C", "C", "C", "C", "C", "Si", "Si", "Si", "Si", "Si", "Si", "C", "C", "C", "C", "C", "C", "Si", "Si", "Si", "Si", "Si", "Si", "C", "C", "C", "C", "C", "C", "Si", "Si", "Si", "Si", "Si", "Si", "C", "C", "C", "C", "C", "C", "Si", "Si", "Si", "Si", "Si", "Si", "C", "C", "C", "C", "C", "C", "Si", "Si", "Si", "Si", "Si", "Si", "C", "C", "C", "C", "C", "C", "Si", "Si", "Si", "Si", "Si", "Si", "C", "C", "C", "C", "C", "C", "Si", "Si", "Si", "Si", "Si", "Si", "C", "C", "C", "C", "C", "C", "Si", "Si", "Si", "Si", "Si", "Si", "Sn", "Sn", "Ag", "Ag", "Ag", "Ag", "Ag", "Ag", "Ag", "Ag", "Ag", "Ag", "Sn", "Sn", "Ag", "Ag", "Ag", "Ag", "Sn", "Sn", "Ag", "Ag", "Ag", "Ag", "Ag", "Ag"], "cartesian_positions_angstrom": [[-9.219, 4.179, -15.57], [-3.095, 3.528, -14.95], [-6.121, 3.537, -14.945], [-4.616, 0.689, -14.92], [-7.694, 1.084, -14.7], [-1.568, 1.062, -14.695], [-4.616, 2.571, -12.59], [-9.226, 5.297, -12.576], [-6.097, 5.28, -12.547], [-3.144, 5.283, -12.543], [-7.68, 2.766, -12.498], [-1.537, 2.789, -12.501], [-4.614, 2.655, -10.361], [-6.159, 5.32, -10.344], [-9.229, 5.322, -10.343], [-3.071, 5.319, -10.341], [-7.688, 2.663, -10.328], [-1.54, 2.662, -10.33], [-4.615, 4.428, -9.816], [-3.093, 1.763, -9.792], [-6.136, 1.763, -9.791], [-9.228, 1.757, -9.77], [-7.691, 4.453, -9.776], [-1.539, 4.452, -9.775], [-3.075, 1.773, -7.877], [-6.152, 1.772, -7.877], [-4.614, 4.436, -7.884], [-9.228, 1.775, -7.87], [-7.691, 4.438, -7.869], [-1.537, 4.438, -7.868], [-4.614, 0.883, -7.256], [-6.149, 3.549, -7.256], [-3.08, 3.549, -7.256], [-1.541, 0.886, -7.248], [-7.688, 0.886, -7.248], [-9.228, 3.551, -7.247], [-9.227, 3.55, -5.347], [-1.538, 0.887, -5.348], [-6.152, 3.55, -5.351], [-7.69, 0.888, -5.348], [-3.076, 3.551, -5.351], [-4.613, 0.886, -5.351], [-7.689, 4.439, -4.73], [-9.228, 1.775, -4.729], [-4.615, 4.438, -4.732], [-6.151, 1.775, -4.731], [-1.538, 4.438, -4.731], [-3.077, 1.776, -4.731], [-7.69, 4.44, -2.836], [-9.227, 1.776, -2.836], [-4.614, 4.44, -2.836], [-6.152, 1.776, -2.836], [-1.538, 4.44, -2.836], [-3.076, 1.776, -2.836], [-6.152, 5.327, -2.205], [-7.69, 2.664, -2.205], [-3.076, 5.327, -2.205], [-4.614, 2.664, -2.205], [0.0, 0.0, -2.205], [-1.538, 2.664, -2.205], [-6.152, 5.327, -0.312], [-7.69, 2.664, -0.312], [-3.076, 5.327, -0.312], [-4.614, 2.664, -0.312], [0.0, 0.0, -0.312], [-1.538, 2.664, -0.312], [-7.69, 4.44, 0.312], [-9.227, 1.776, 0.312], [-4.614, 4.44, 0.312], [-6.152, 1.776, 0.312], [-1.538, 4.44, 0.312], [-3.076, 1.776, 0.312], [-7.69, 4.44, 2.199], [-9.227, 1.776, 2.199], [-4.614, 4.44, 2.199], [-6.152, 1.776, 2.199], [-1.538, 4.44, 2.199], [-3.076, 1.776, 2.199], [-9.227, 3.552, 2.83], [-1.538, 0.888, 2.83], [-6.152, 3.552, 2.83], [-7.69, 0.888, 2.83], [-3.076, 3.552, 2.83], [-4.614, 0.888, 2.83], [-9.229, 3.55, 4.736], [-1.538, 0.888, 4.734], [-6.155, 3.553, 4.732], [-7.692, 0.888, 4.734], [-3.076, 3.554, 4.733], [-4.615, 0.891, 4.731], [-7.694, 4.44, 5.35], [-9.23, 1.775, 5.354], [-4.615, 4.443, 5.342], [-6.155, 1.777, 5.346], [-1.538, 4.441, 5.352], [-3.076, 1.777, 5.347], [-7.697, 4.44, 7.252], [-4.616, 4.443, 7.235], [-3.075, 1.777, 7.247], [-1.54, 4.442, 7.255], [-6.158, 1.776, 7.247], [-9.232, 1.776, 7.262], [-7.694, 2.669, 7.872], [-4.613, 2.669, 7.852], [-1.545, 2.67, 7.882], [-6.154, 5.32, 7.863], [-3.082, 5.327, 7.871], [-9.231, 5.326, 7.889], [-7.689, 2.674, 9.794], [-4.61, 2.665, 9.748], [-1.544, 2.674, 9.799], [-3.083, 5.322, 9.78], [-6.15, 5.315, 9.771], [-9.228, 5.328, 9.821], [-6.138, 1.771, 10.319], [-9.23, 1.786, 10.39], [-3.086, 1.768, 10.413], [-4.612, 4.425, 10.412], [-1.553, 4.449, 10.445], [-7.678, 4.452, 10.458], [-5.97, 1.528, 12.879], [-0.119, 2.128, 13.001], [-3.105, 1.699, 12.873], [-4.581, 4.241, 12.962], [-1.623, 4.564, 13.002], [-7.657, 4.496, 13.002], [-7.161, 2.548, 15.142], [0.02, 0.464, 15.153], [-4.585, 0.844, 15.186], [-2.105, 2.523, 15.265], [0.006, 3.45, 16.891], [-4.61, 3.384, 16.447], [-6.885, -0.26, 16.492], [-2.342, -0.184, 16.47], [-0.05, 0.817, 18.098], [-4.582, 0.672, 18.121], [-6.851, 2.341, 18.055], [-2.381, 2.458, 18.164], [-0.06, 3.312, 19.804], [-4.614, 3.313, 19.687], [-6.966, -0.277, 19.441], [-2.315, -0.237, 19.609], [-6.925, 2.618, 21.041], [-2.363, 2.152, 21.163], [0.152, 0.6, 21.078], [-4.817, 0.563, 21.076]]}}], "run_times": ["structure search with the learned potential PET-MAD, 2 runs (100 to 146 atoms): 341 to 781 s each on 16 vCPUs (AMD EPYC).", "r²SCAN relaxation in our DFT code, 2 runs (100 to 146 atoms): 64 to 141 s each on 16 vCPUs (AMD EPYC).", "r²SCAN single point in our DFT code (100 atoms): 320 s on 16 vCPUs (Intel Xeon).", "r²SCAN single point in our DFT code (146 atoms): 309 s on 16 vCPUs (Intel Xeon)."]}